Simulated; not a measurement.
{"formula": "C9H12ClN3O4", "space_group": "P-1", "property": "electric field gradients and quadrupole couplings", "method": {"name": "r²SCAN+rVV10", "program": "dft", "known_error": "In our tests on 74 crystals, 83 quadrupole couplings of various elements lay typically 10% from the measured ones, and within 25% four times in five, though small ones can be far off."}, "notes": ["The gradients are for atoms at rest. Vzz is the tensor's principal value of largest size. A coupling is the size of eQVzz/h, for the isotope's tabulated quadrupole moment Q (Stone, IAEA, INDC(NDS)-0833, 2021). A site's number counts its element's sites in the structure's order.", "Our tests had no ²H, and no ¹⁴N in a molecule. Where water or a CH₃, NH₃ or NH₄ group turns, a measured coupling is an average, and can be far smaller.", "The remaining notes are on the crystal's structure and ground state.", "In a crystal of molecules, the gap in r²SCAN+rVV10 was typically 35 to 45% narrower than by G₀W₀ in our tests."], "caution": "Some of these results are doubtful; see the notes after them.", "values": {"sites": {"C1": {"Vzz_1e21_V_per_m2": 3.82, "asymmetry": 0.31}, "C2": {"Vzz_1e21_V_per_m2": 1.05, "asymmetry": 0.86}, "C3": {"Vzz_1e21_V_per_m2": 3.2, "asymmetry": 0.35}, "C4": {"Vzz_1e21_V_per_m2": 3.16, "asymmetry": 0.49}, "C5": {"Vzz_1e21_V_per_m2": 2.8, "asymmetry": 0.83}, "C6": {"Vzz_1e21_V_per_m2": 3.62, "asymmetry": 0.21}, "C7": {"Vzz_1e21_V_per_m2": 2.37, "asymmetry": 0.36}, "C8": {"Vzz_1e21_V_per_m2": -3.6, "asymmetry": 0.65}, "C9": {"Vzz_1e21_V_per_m2": 3.65, "asymmetry": 0.29}, "H1": {"Vzz_1e21_V_per_m2": 2.77, "asymmetry": 0.02, "isotope": "2H", "quadrupole_coupling_size_MHz": 0.191, "highest_NQR_line_MHz": 0.144}, "H2": {"Vzz_1e21_V_per_m2": 2.62, "asymmetry": 0.05, "isotope": "2H", "quadrupole_coupling_size_MHz": 0.181, "highest_NQR_line_MHz": 0.138}, "H3": {"Vzz_1e21_V_per_m2": 2.6, "asymmetry": 0.08, "isotope": "2H", "quadrupole_coupling_size_MHz": 0.18, "highest_NQR_line_MHz": 0.138}, "H4": {"Vzz_1e21_V_per_m2": 2.65, "asymmetry": 0.03, "isotope": "2H", "quadrupole_coupling_size_MHz": 0.183, "highest_NQR_line_MHz": 0.139}, "H5": {"Vzz_1e21_V_per_m2": 3.31, "asymmetry": 0.2, "isotope": "2H", "quadrupole_coupling_size_MHz": 0.228, "highest_NQR_line_MHz": 0.183}, "H6": {"Vzz_1e21_V_per_m2": 2.44, "asymmetry": 0.01, "isotope": "2H", "quadrupole_coupling_size_MHz": 0.169, "highest_NQR_line_MHz": 0.127}, "H7": {"Vzz_1e21_V_per_m2": 2.81, "asymmetry": 0.07, "isotope": "2H", "quadrupole_coupling_size_MHz": 0.194, "highest_NQR_line_MHz": 0.149}, "H8": {"Vzz_1e21_V_per_m2": 2.71, "asymmetry": 0.06, "isotope": "2H", "quadrupole_coupling_size_MHz": 0.187, "highest_NQR_line_MHz": 0.143}, "H9": {"Vzz_1e21_V_per_m2": 2.77, "asymmetry": 0.06, "isotope": "2H", "quadrupole_coupling_size_MHz": 0.191, "highest_NQR_line_MHz": 0.146}, "H10": {"Vzz_1e21_V_per_m2": 2.68, "asymmetry": 0.02, "isotope": "2H", "quadrupole_coupling_size_MHz": 0.185, "highest_NQR_line_MHz": 0.14}, "H11": {"Vzz_1e21_V_per_m2": 2.42, "asymmetry": 0.16, "isotope": "2H", "quadrupole_coupling_size_MHz": 0.167, "highest_NQR_line_MHz": 0.132}, "H12": {"Vzz_1e21_V_per_m2": 2.63, "asymmetry": 0.05, "isotope": "2H", "quadrupole_coupling_size_MHz": 0.182, "highest_NQR_line_MHz": 0.139}, "O1": {"Vzz_1e21_V_per_m2": -12.8, "asymmetry": 0.64, "isotope": "17O", "quadrupole_coupling_size_MHz": 7.92, "highest_NQR_line_MHz": 2.22}, "O2": {"Vzz_1e21_V_per_m2": -22.0, "asymmetry": 0.71, "isotope": "17O", "quadrupole_coupling_size_MHz": 13.6, "highest_NQR_line_MHz": 3.77}, "O3": {"Vzz_1e21_V_per_m2": 12.7, "asymmetry": 0.31, "isotope": "17O", "quadrupole_coupling_size_MHz": 7.89, "highest_NQR_line_MHz": 2.32}, "O4": {"Vzz_1e21_V_per_m2": -20.7, "asymmetry": 0.89, "isotope": "17O", "quadrupole_coupling_size_MHz": 12.8, "highest_NQR_line_MHz": 3.46}, "N1": {"Vzz_1e21_V_per_m2": -7.49, "asymmetry": 0.33, "isotope": "14N", "quadrupole_coupling_size_MHz": 3.7, "highest_NQR_line_MHz": 3.08}, "N2": {"Vzz_1e21_V_per_m2": 2.16, "asymmetry": 0.16, "isotope": "14N", "quadrupole_coupling_size_MHz": 1.07, "highest_NQR_line_MHz": 0.842}, "N3": {"Vzz_1e21_V_per_m2": -2.48, "asymmetry": 0.38, "isotope": "14N", "quadrupole_coupling_size_MHz": 1.23, "highest_NQR_line_MHz": 1.04}, "Cl": {"Vzz_1e21_V_per_m2": -3.4, "asymmetry": 0.96, "Vzz_axis": "at 82° to the line to its nearest atom, an H", "isotope": "35Cl", "quadrupole_coupling_size_MHz": 6.72, "highest_NQR_line_MHz": 3.84}}}, "structure": {"cell": {"a": 5.803, "b": 7.883, "c": 11.76, "alpha": 105.04, "beta": 93.02, "gamma": 90.27}, "sites": [["C", "2i", 0.0343, 0.2856, 0.3786], ["C", "2i", 0.0374, 0.2543, 0.6123], ["C", "2i", 0.0552, 0.2373, 0.7353], ["C", "2i", 0.094, 0.9063, 0.1201], ["C", "2i", 0.1451, 0.7998, 0.5824], ["C", "2i", 0.1454, 0.8153, 0.4675], ["C", "2i", 0.2177, 0.3525, 0.4555], ["C", "2i", 0.2229, 0.3378, 0.5722], ["C", "2i", 0.2945, 0.8421, 0.0434], ["H", "2i", 0.0309, 0.2981, 0.2891], ["H", "2i", 0.07, 0.1436, 0.9265], ["H", "2i", 0.0971, 0.0499, 0.1403], ["H", "2i", 0.1123, 0.6325, 0.9265], ["H", "2i", 0.2449, 0.9084, 0.2862], ["H", "2i", 0.2625, 0.5716, 0.0338], ["H", "2i", 0.2901, 0.8834, 0.4442], ["H", "2i", 0.3062, 0.9173, 0.9782], ["H", "2i", 0.3591, 0.4186, 0.4269], ["H", "2i", 0.4042, 0.6197, 0.9244], ["H", "2i", 0.3786, 0.3814, 0.7208], ["H", "2i", 0.4575, 0.857, 0.0958], ["O", "2i", 0.2251, 0.3036, 0.8027], ["O", "2i", 0.3342, 0.8621, 0.7659], ["O", "2i", 0.4053, 0.4041, 0.642], ["O", "2i", 0.472, 0.9737, 0.6329], ["N", "2i", 0.1087, 0.8556, 0.2304], ["N", "2i", 0.2661, 0.6545, 0.9776], ["N", "2i", 0.3281, 0.8821, 0.6656], ["Cl", "2i", 0.2488, 0.3887, 0.1343]], "relaxed_in": "r²SCAN+rVV10", "starting_structure": "a measured one from the Crystallography Open Database"}, "ground_state": {"method": "r²SCAN+rVV10", "program": "dft", "energy_above_hull_meV_per_atom": 275, "magnetic_order": "none"}, "notes_on_the_results": {"notes": ["By Löwdin's projections, Cl's p orbital along the axis of Vzz holds 1.95 electrons, and the two across it 1.86 each on average. These counts move charge from anions to cations, so they compare only between sites with like neighbours, and to about 0.03 electron. In our tests an imbalance of under 0.2 electron followed the gradient poorly.", "Where the asymmetry is near 1, Vzz's sign and axis say little."]}, "run_times": {"this_property": ["r²SCAN+rVV10 single point with electric field gradients (58 atoms, 90 k-points): 15 s on 16 vCPUs (AMD EPYC).", "r²SCAN+rVV10 single point (58 atoms, 90 k-points): 37 s on 16 vCPUs (AMD EPYC).", "Together these used 14 vCPU-minutes."]}}